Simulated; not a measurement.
{"material": "amorphous SiO₂/largely crystalline HfO₂ with an oxide layer of Sr", "family": "dipole layers between amorphous silica and largely crystalline hafnia", "design": {"dopant": "Sr", "codopant": null, "share": 50}, "added_cations_1e14_per_cm2": {"Sr": 7.26}, "method": "Learned potentials made this structure. NEP89 quenched the two films, and PET-MAD relaxed them, and then, with every mass set to 25 u, melted the middle of the stack at 5000 K, held it at 3200 K for 4.5 ps, cooled it to 1400 K in 9 ps and then to 100 K, and relaxed it. r²SCAN at 500 eV (PAW, Γ point, dipole correction) then relaxed it for up to 12 steps, towards 0.12 eV/Å. Atoms tagged 0 stayed where the potentials put them, and those tagged 2 moved as one body. The undoped stacks' and crystalline oxides' values were calculated beforehand in the DFT code, with the same PAW files. A threshold shift is the vacuum step of a blank, which is the same stack with a layer of HfO₂, less this stack's.", "check_against_measurements": "This method missed its check: for six elements, differences between mean shifts were 0.32 V off, where 0.25 was allowed and predicting no change gives 0.44. That supports a large change's direction, and not its size. The other quantities are unchecked. Measured with Sr alone, in other stacks: the most negative of five caps of unknown dose (Kirsch et al., Applied Physics Letters, 2008), whose shifts were 0.25 to 0.6 V in size (Sivasubramani et al., VLSI Symposium 2007).", "limits": "There is no silicon channel, gate metal or fixed charge, and the layer was put at the interface by hand. The potentials have no explicit long-range electrostatics. PET-MAD's energies favour large dipoles more than r²SCAN's do, so it probably exaggerates differences between layers. The slab's free faces can set its gap. The melt's height is fixed by an assumed volume for each oxide, which the added thickness mostly repeats.", "note": "This is one small glass. Its step scatters from glass to glass by 0.6 to 1.2 V, depending on the layer, so only the mean of many is a prediction. A state's shares are as the DFT code divides it among the atoms, and another division would give other shares.", "zero_of_the_shifts": "The blank only adds HfO₂ to HfO₂, which should shift nothing, yet its vacuum step lies 0.26 ± 0.05 V from that of the stack with no layer, for an unknown cause. So the zero of these shifts is unsure by about that much, and those from the blank were mostly more negative than the measured ones.", "threshold_shift_of_all_cells_V": {"mean": -1.185, "standard_error": 0.085, "cells": 127, "mean_from_the_stack_with_no_layer": -0.909}, "r2SCAN": {"vacuum_step_hafnia_less_silica_eV": -0.519, "slab_gap_eV": 4.045, "highest_filled_state_shares": {"O": 0.94, "Si": 0.04, "Hf": 0.0, "Sr": 0.01}, "lowest_empty_state_shares": {"O": 0.46, "Si": 0.01, "Hf": 0.52, "Sr": 0.01}, "threshold_shift_V": -0.571, "largest_force_left_eV_per_angstrom": 0.105, "dopants": {"Sr": {"effective_coordination_number": 5.33, "oxygen_bond_angstrom": 2.529, "share_of_its_oxygens_on_Si": 0.45, "share_of_its_oxygens_on_Hf": 0.59}}, "Si_O_Si_bridges": 44, "oxygens_on_one_Si": 8, "O_O_bonds": 0}, "structure_from_the_learned_potentials": {"cell_angstrom": [10.5, 10.5, 29.0], "elements": "O O O Si O O Si Si O O O O O O Si O O Si Si O O O Si O O Si Si Si Si O O O Si Si O O O O O O O O O Si O Si O O O O O O Si Si Si O Si O Si O Si O O Si O Si Si O O O O O O O Hf Hf O O O Hf O O O Hf O Hf Hf O O O O Hf O Hf O O Hf O Hf O Hf O O Hf O Hf O O O O O O Hf O O O O Hf Hf Hf O O O O O Hf O Hf O O O Hf Hf Hf O O Hf O Hf O O O O O Sr Sr Sr Sr O O Sr Sr O Sr O O Sr O O O", "tags": "0101010001001100011110011111000000101000011100110011001110000000111100112121111221111222211111112111122221221222211122112221111212112112212211211111111111111111", "positions_angstrom": [[1.491, 1.993, 8.714], [2.219, 4.267, 10.185], [9.067, 2.102, 5.208], [4.977, 8.203, 11.943], [9.126, 8.83, 7.366], [2.463, 5.779, 12.554], [10.117, 4.784, 8.09], [3.852, 3.66, 6.377], [1.049, 8.034, 7.433], [4.841, 8.343, 10.299], [8.272, 7.332, 5.366], [5.706, 0.946, 7.935], [7.433, 2.216, 9.587], [0.282, 10.262, 8.406], [5.2, 6.271, 6.992], [8.322, 10.027, 5.171], [3.523, 3.583, 7.938], [0.675, 0.811, 9.53], [1.934, 4.442, 11.792], [2.758, 3.219, 12.518], [3.603, 0.026, 14.435], [2.605, 4.09, 5.465], [10.39, 8.672, 8.369], [9.983, 1.574, 10.298], [2.408, 7.791, 9.926], [8.483, 1.967, 10.833], [4.982, 0.23, 13.656], [9.502, 4.808, 11.26], [1.323, 4.971, 5.84], [8.034, 4.657, 5.562], [4.728, 7.453, 5.986], [4.507, 6.543, 8.439], [7.152, 0.854, 8.686], [3.943, 8.838, 6.282], [1.421, 10.271, 10.635], [4.949, 4.838, 6.288], [9.952, 4.84, 9.67], [9.481, 3.463, 7.386], [6.614, 1.457, 5.49], [8.233, 0.871, 7.468], [0.058, 4.29, 5.1], [5.525, 9.602, 12.566], [5.278, 3.874, 11.744], [3.82, 7.915, 9.126], [1.112, 4.947, 7.468], [1.286, 8.006, 5.82], [7.395, 10.112, 9.64], [3.716, 2.211, 10.27], [4.82, 10.1, 5.855], [6.773, 6.34, 7.253], [8.495, 3.525, 11.418], [10.357, 8.198, 9.916], [9.26, 3.594, 5.769], [5.319, 1.043, 6.345], [2.722, 2.999, 9.231], [3.565, 8.05, 12.684], [4.184, 2.724, 11.768], [9.29, 6.03, 7.451], [9.034, 8.709, 5.742], [0.013, 8.662, 5.092], [8.076, 6.075, 6.369], [2.578, 8.879, 5.432], [1.52, 6.485, 5.343], [8.101, 0.973, 5.845], [6.213, 0.444, 14.694], [2.201, 7.313, 13.122], [1.259, 8.637, 10.711], [1.054, 8.083, 12.219], [3.565, 8.89, 7.861], [4.25, 2.17, 5.949], [4.795, 1.549, 12.693], [8.059, 1.068, 12.061], [6.967, 5.37, 23.202], [9.099, 1.083, 15.515], [4.255, 5.607, 23.301], [4.904, 9.342, 19.603], [8.999, 8.893, 17.12], [3.576, 9.575, 21.13], [10.266, 5.854, 18.444], [4.371, 1.704, 23.341], [8.279, 0.255, 23.343], [5.425, 2.458, 19.061], [7.414, 3.917, 20.033], [8.51, 5.498, 19.202], [2.477, 3.834, 19.754], [7.036, 7.297, 22.515], [1.473, 3.563, 21.732], [5.333, 7.32, 23.734], [0.052, 3.487, 23.321], [6.392, 9.02, 17.144], [8.064, 8.617, 14.368], [0.641, 0.259, 18.476], [0.001, 9.042, 19.32], [8.547, 9.163, 19.087], [8.238, 1.46, 21.027], [1.51, 9.96, 16.917], [9.629, 9.077, 23.136], [2.296, 6.876, 20.256], [3.425, 5.679, 19.255], [1.439, 2.114, 17.92], [7.626, 2.005, 19.141], [8.095, 8.055, 23.908], [8.382, 6.18, 21.37], [9.245, 5.107, 22.895], [5.762, 1.954, 21.908], [3.482, 1.93, 18.747], [2.785, 2.114, 22.259], [4.965, 5.394, 21.486], [5.012, 5.202, 18.086], [2.401, 5.02, 22.738], [3.05, 10.496, 23.5], [8.554, 9.011, 21.426], [6.457, 3.876, 21.753], [9.074, 0.666, 18.56], [4.127, 0.065, 18.312], [2.105, 0.639, 19.813], [10.328, 6.767, 23.381], [4.244, 8.934, 22.971], [6.138, 6.96, 17.515], [7.814, 9.889, 15.755], [4.702, 3.654, 23.816], [5.563, 0.015, 23.461], [8.09, 3.294, 22.8], [7.25, 2.338, 17.127], [4.55, 7.584, 18.767], [9.046, 2.946, 16.203], [2.298, 5.565, 17.618], [9.456, 1.799, 22.678], [9.337, 3.422, 18.383], [0.277, 0.349, 23.288], [7.448, 5.362, 17.427], [5.672, 3.59, 17.05], [6.899, 0.114, 21.835], [0.823, 4.112, 18.028], [8.374, 4.056, 14.828], [2.948, 7.347, 23.197], [1.758, 0.218, 21.768], [7.571, 7.349, 19.117], [1.364, 6.824, 21.989], [5.869, 8.768, 21.568], [0.395, 1.858, 21.224], [0.158, 5.093, 21.287], [0.906, 8.793, 22.104], [6.712, 10.4, 19.696], [8.016, 9.188, 11.773], [3.44, 5.284, 15.323], [0.543, 7.649, 16.939], [3.936, 9.064, 16.242], [2.003, 7.284, 14.702], [0.353, 4.434, 12.078], [1.926, 1.52, 15.511], [7.275, 6.246, 14.236], [6.056, 7.059, 12.178], [6.942, 2.666, 13.542], [5.239, 6.924, 15.767], [3.792, 2.725, 16.931], [6.49, 5.374, 10.46], [0.49, 3.728, 16.13], [8.613, 6.049, 11.681], [5.51, 4.052, 15.191]]}, "structure_after_r2SCAN": {"cell_angstrom": [10.5, 10.5, 29.0], "elements": "O O O Si O O Si Si O O O O O O Si O O Si Si O O O Si O O Si Si Si Si O O O Si Si O O O O O O O O O Si O Si O O O O O O Si Si Si O Si O Si O Si O O Si O Si Si O O O O O O O Hf Hf O O O Hf O O O Hf O Hf Hf O O O O Hf O Hf O O Hf O Hf O Hf O O Hf O Hf O O O O O O Hf O O O O Hf Hf Hf O O O O O Hf O Hf O O O Hf Hf Hf O O Hf O Hf O O O O O Sr Sr Sr Sr O O Sr Sr O Sr O O Sr O O O", "tags": "0101010001001100011110011111000000101000011100110011001110000000111100112121111221111222211111112111122221221222211122112221111212112112212211211111111111111111", "positions_angstrom": [[1.491, 1.993, 8.714], [2.234, 4.275, 10.148], [9.067, 2.102, 5.208], [5.111, 8.268, 11.804], [9.126, 8.83, 7.366], [2.494, 5.823, 12.464], [10.117, 4.784, 8.09], [3.852, 3.66, 6.377], [1.049, 8.034, 7.433], [4.886, 8.423, 10.185], [8.272, 7.332, 5.366], [5.706, 0.946, 7.935], [7.439, 2.211, 9.568], [0.295, 10.256, 8.38], [5.2, 6.271, 6.992], [8.322, 10.027, 5.171], [3.523, 3.583, 7.938], [0.691, 0.805, 9.503], [1.996, 4.456, 11.757], [2.881, 3.268, 12.478], [3.722, 0.09, 14.11], [2.605, 4.09, 5.465], [10.39, 8.672, 8.369], [10.005, 1.58, 10.242], [2.428, 7.776, 9.913], [8.516, 1.961, 10.785], [5.143, 0.32, 13.434], [9.573, 4.78, 11.266], [1.323, 4.971, 5.84], [8.034, 4.657, 5.562], [4.728, 7.453, 5.986], [4.507, 6.543, 8.439], [7.152, 0.854, 8.686], [3.943, 8.838, 6.282], [1.449, 10.282, 10.599], [4.949, 4.838, 6.288], [9.99, 4.84, 9.664], [9.481, 3.463, 7.386], [6.614, 1.457, 5.49], [8.233, 0.871, 7.468], [0.058, 4.29, 5.1], [5.654, 9.679, 12.368], [5.304, 4.014, 11.535], [3.829, 7.916, 9.107], [1.112, 4.947, 7.468], [1.286, 8.006, 5.82], [7.422, 10.096, 9.597], [3.728, 2.21, 10.218], [4.82, 10.1, 5.855], [6.773, 6.34, 7.253], [8.536, 3.523, 11.351], [10.38, 8.206, 9.916], [9.26, 3.594, 5.769], [5.319, 1.043, 6.345], [2.717, 2.999, 9.214], [3.712, 8.04, 12.544], [4.286, 2.812, 11.64], [9.29, 6.03, 7.451], [9.034, 8.709, 5.742], [0.013, 8.662, 5.092], [8.076, 6.075, 6.369], [2.578, 8.879, 5.432], [1.52, 6.485, 5.343], [8.101, 0.973, 5.845], [6.342, 0.525, 14.5], [2.334, 7.371, 13.029], [1.298, 8.652, 10.686], [1.143, 8.145, 12.206], [3.565, 8.89, 7.861], [4.25, 2.17, 5.949], [4.995, 1.662, 12.505], [8.13, 1.047, 12.003], [7.277, 5.511, 22.751], [9.362, 1.191, 15.128], [4.565, 5.748, 22.851], [5.207, 9.506, 19.135], [9.228, 8.947, 16.735], [3.899, 9.754, 20.675], [10.524, 5.969, 18.026], [4.682, 1.846, 22.89], [8.589, 0.397, 22.893], [5.686, 2.56, 18.615], [7.668, 4.042, 19.557], [8.777, 5.629, 18.783], [2.758, 3.958, 19.32], [7.346, 7.439, 22.064], [1.783, 3.704, 21.282], [5.643, 7.461, 23.284], [0.363, 3.629, 22.87], [6.615, 9.175, 16.871], [8.207, 8.719, 14.101], [0.894, 0.421, 18.046], [0.278, 9.199, 18.895], [8.821, 9.29, 18.698], [8.554, 1.606, 20.572], [1.734, 10.11, 16.498], [9.939, 9.219, 22.686], [2.548, 7.061, 19.792], [3.703, 5.827, 18.879], [1.706, 2.243, 17.457], [7.889, 2.105, 18.706], [8.405, 8.197, 23.457], [8.692, 6.321, 20.92], [9.555, 5.248, 22.444], [6.072, 2.095, 21.457], [3.735, 2.066, 18.288], [3.096, 2.255, 21.808], [5.275, 5.536, 21.036], [5.302, 5.354, 17.758], [2.711, 5.161, 22.288], [3.36, 10.638, 23.05], [8.864, 9.152, 20.975], [6.767, 4.017, 21.302], [9.325, 0.779, 18.082], [4.384, 0.206, 17.858], [2.381, 0.78, 19.358], [10.638, 6.908, 22.93], [4.554, 9.075, 22.52], [6.385, 7.11, 17.155], [8.034, 10.012, 15.462], [5.012, 3.796, 23.365], [5.873, 0.156, 23.01], [8.4, 3.436, 22.349], [7.539, 2.511, 16.699], [4.777, 7.732, 18.37], [9.368, 3.057, 15.812], [2.576, 5.706, 17.249], [9.766, 1.94, 22.227], [9.641, 3.546, 17.961], [0.587, 0.491, 22.838], [7.705, 5.516, 16.988], [5.964, 3.766, 16.719], [7.209, 0.256, 21.384], [1.113, 4.245, 17.627], [8.688, 4.137, 14.429], [3.258, 7.489, 22.746], [2.068, 0.359, 21.317], [7.833, 7.476, 18.731], [1.675, 6.966, 21.539], [6.18, 8.91, 21.117], [0.696, 2.004, 20.767], [0.465, 5.23, 20.833], [1.217, 8.935, 21.653], [7.01, 10.576, 19.259], [8.149, 9.155, 11.68], [3.661, 5.317, 15.043], [0.832, 7.783, 16.677], [4.082, 9.115, 15.902], [2.216, 7.373, 14.605], [0.423, 4.353, 12.062], [2.077, 1.624, 15.031], [7.488, 6.277, 14.04], [6.23, 7.158, 11.983], [7.084, 2.726, 13.424], [5.452, 7.066, 15.435], [4.055, 2.952, 16.514], [6.638, 5.46, 10.338], [0.794, 3.895, 15.716], [8.737, 6.056, 11.673], [5.814, 4.259, 14.859]]}, "run_times": ["melt and quench of 2 cells with the learned potential PET-MAD, 64 runs (160 atoms): 2,060 to 5,392 s each on 4 vCPUs (AMD EPYC, Intel Xeon).", "r²SCAN relaxation, 127 runs (160 atoms): 83 to 706 s each on 16 vCPUs (AMD EPYC, Intel Xeon).", "HSE06 single point, 4 runs (160 atoms): 406 to 810 s each on 16 vCPUs (AMD EPYC, Intel Xeon)."]}